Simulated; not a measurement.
{"formula": "Al3C", "space_group": "R-3m", "property": "electric field gradients and quadrupole couplings", "method": {"name": "r²SCAN", "program": "dft", "known_error": "In our tests on 74 crystals, 83 quadrupole couplings of various elements lay typically 10% from the measured ones, and within 25% four times in five, though small ones can be far off."}, "notes": ["The gradients are for atoms at rest. Vzz is the tensor's principal value of largest size. A coupling is the size of eQVzz/h, for the isotope's tabulated quadrupole moment Q (Stone, IAEA, INDC(NDS)-0833, 2021). A site's number counts its element's sites in the structure's order."], "caution": "Some of these results are doubtful; see the notes after them.", "structure": {"cell": {"a": 3.049, "c": 19.886}, "sites": [["Al", "3a", 0, 0, 0], ["Al", "6c", 0, 0, 0.219], ["C", "3b", 0, 0, 0.5]], "relaxed_in": "r²SCAN", "starting_structure": "a calculated one from the Alexandria database"}, "values": {"sites": {"Al1": {"Vzz_1e21_V_per_m2": -3.31, "asymmetry": 0.0, "Vzz_axis": "along c", "isotope": "27Al", "quadrupole_coupling_size_MHz": 11.7, "highest_NQR_line_MHz": 3.52}, "Al2": {"Vzz_1e21_V_per_m2": 0.28, "asymmetry": 0.0, "Vzz_axis": "along c", "isotope": "27Al", "quadrupole_coupling_size_MHz": 0.996, "highest_NQR_line_MHz": 0.299}, "C": {"Vzz_1e21_V_per_m2": 1.79, "asymmetry": 0.0}}}, "ground_state": {"method": "r²SCAN", "program": "dft", "energy_above_hull_meV_per_atom": 119, "magnetic_order": "none"}, "notes_on_the_results": {"notes": ["By Löwdin's projections, Al1's p orbital along the axis of Vzz holds 0.82 electrons, and the two across it 0.62 each on average; Al2's p orbital along the axis of Vzz holds 0.63 electrons, and the two across it 0.55 each on average. These counts move charge from anions to cations, so they compare only between sites with like neighbours, and to about 0.03 electron. In our tests an imbalance of under 0.2 electron followed the gradient poorly.", "At C, a coarser mesh of k-points may change the gradient by up to a quarter, or by 0.04 × 10²¹ V/m² where it is small."]}, "run_times": {"this_property": ["r²SCAN single point with electric field gradients, 2 runs (4 atoms): 4 s (10,584 k-points) and 10 s (21,600 k-points) on 16 vCPUs (AMD EPYC).", "r²SCAN single point (4 atoms, 4,624 k-points): 9 s on 4 vCPUs (AMD EPYC).", "Together these used 4.3 vCPU-minutes."]}}